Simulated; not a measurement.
{"formula": "Y2O3", "space_group": "C2/m", "property": "point defect", "of": {"defect": "F on O's site", "site": ["O", "4i", 0.0291, 0, 0.6569]}, "method": {"name": "r²SCAN supercell at one k-point, searched from several starting structures in PBEsol, relaxed in VASP, given its energies by single points in our DFT code, corrected for its size, and set against HSE06's band edges", "program": "VASP 6.6.1 for the supercells' structures, with our DFT code for their energies, our DFT code for the band edges and the permittivity, and pydefect 0.10.1 for the correction", "known_error": "Twenty donors' levels were 0.15 eV from measured ones on average, but the seven deeper than 0.1 eV were 0.4 off and the worst 1.4; formation energies were 0.5 eV off for Schottky and Frenkel pairs, nearly all in halides, and a like calculation of neutral oxygen vacancies was 0.8 eV off. All those tests but the oxygen vacancies' had VASP's energies for the supercells, and not our DFT code's. The cells weren't relaxed again in our DFT code, which would usually change the energies only slightly. A capture's relaxation and emission peak are more sensitive to that."}, "notes": ["Charges from +1 to −1 were calculated, in a supercell of 75 atoms whose images lie 10.2 Å apart. There, at one mean-value k-point, away from Γ, VASP relaxed eleven defect structures with PBEsol, and then, with r²SCAN, the best at each charge that the defect held. A relaxation stops, often at its first step in the second functional, once it is predicted to gain under 4 meV more in the first or 8 meV in the second, and that gain is counted. One that runs out of steps may have up to 50 meV left. The size correction (after Kumagai and Oba) uses a static permittivity of 17 to 26 by axis. Of three sites it is on the one that is lowest at a charge of +1, by 0.10 and 0.12 eV in PBEsol. Its other charges were started only there, and on another site its levels may differ. Of the five sites that O has, only three were calculated.", "The remaining notes are on the crystal's structure and ground state.", "A real form can lie above another if it is made at high pressure or temperature. DFT can also misrank two forms, as r²SCAN puts rutile above anatase, and hcp Co above bcc.", "The gap in r²SCAN is typically 20 to 30% too narrow, by our tests."], "caution": "Some of these results are doubtful; see the notes after them.", "values": {"host_band_gap_eV": 5.61, "stable_charges": [1, 0, -1], "transition_levels": [{"charges": "+1/0", "above_valence_band_eV": 5.25, "below_conduction_band_eV": 0.36}, {"charges": "0/-1", "above_valence_band_eV": 5.34, "below_conduction_band_eV": 0.27}], "formation_energy_with_fermi_level_at_valence_band_top_eV": {"+1": -4.08, "0": 1.17, "-1": 6.51}, "formation_energy_with_fermi_level_in_mid_gap_eV": -1.27, "growth_for_these_energies": {"favours_the_defect": "most", "chemical_potentials_from_elements_at_0_K_eV": {"F": -6.23, "O": -6.4}, "in_equilibrium_with": ["elemental Y", "solid YOF from the Materials Project"]}, "unpaired_electrons": {"+1": 0, "0": 1, "-1": 0}, "capture_of_a_carrier": {"charge_before": 0, "captures": "hole", "zero_phonon_line_eV": 5.25, "relaxation_energy_eV": 0.86, "mean_phonon_energy_meV": 58, "huang_rhys_factor": 14.8, "classical_barrier_to_nonradiative_capture_eV": 5.58, "emission_peak_if_radiative_eV": 4.39, "emission_width_at_300_K_eV": 0.59}}, "structure": {"cell": {"a": 13.947, "b": 3.489, "c": 8.613, "beta": 100.2}, "sites": [["Y", "4i", 0.1353, 0, 0.4875], ["Y", "4i", 0.1906, 0, 0.137], ["Y", "4i", 0.4671, 0, 0.1866], ["O", "2a", 0, 0, 0], ["O", "4i", 0.0291, 0, 0.6569], ["O", "4i", 0.2934, 0, 0.3767], ["O", "4i", 0.3254, 0, 0.0302], ["O", "4i", 0.3724, 0, 0.7177]], "relaxed_in": "r²SCAN", "starting_structure": "a calculated one from the Materials Project"}, "ground_state": {"method": "r²SCAN", "program": "our DFT code", "energy_above_hull_meV_per_atom": 34, "magnetic_order": "none"}, "notes_on_the_results": {"notes": ["Aligned by the mean electrostatic potential, HSE06's valence-band top lies 0.74 eV below r²SCAN's, and its conduction-band bottom 0.27 eV above r²SCAN's, whose gap is 4.59 eV with the supercell's settings. Unless it is said below, a deep level stays put while those edges move, so its depth changes by that edge's shift.", "The formation energies and levels are from single points in our DFT code with r²SCAN, at the same k-point, on the structures that VASP relaxed: the perfect cell's and the defect's at charges of +1, 0 and −1, and also as the trapped electron distorts it. The elements' energies are our DFT code's too, as the chemical potentials are. The structures, the spins, the orbitals that decide which states count and the relaxation that follows a capture are VASP's. So are r²SCAN's own gap and band edges above, and the energy by which the perfect crystal traps a carrier, which therefore compares only roughly with the energies here.", "At a charge of +1, it has 4 Y at 2.30 to 2.65 Å and 1 O at 2.66 Å, where O had 4 Y at 2.20 to 2.41 Å and 1 O at 2.68 Å. At a charge of 0, with one unpaired electron and 63% of the atoms' spin on six Y, it has 4 Y at 2.29 to 2.73 Å and 1 O at 2.67 Å, where O had 4 Y at 2.20 to 2.41 Å and 1 O at 2.68 Å. At a charge of −1, it has 4 Y at 2.20 to 2.61 Å and 1 O at 2.77 Å, where O had 4 Y at 2.20 to 2.41 Å and 1 O at 2.68 Å, and lies 0.3 Å off the site.", "At a charge of 0 the defect can capture a hole from the valence-band top, which frees 5.25 eV. The atoms then move, by 2.6 amu^½ Å in mass-weighted distance, and give 0.86 eV to phonons, so the emission peaks at 4.39 eV. Of that relaxation, 0.22 eV is the correction for the cell's size, mostly for the ions' polarisation beyond it. The motion and its forces are only those within the cell. By the forces that set off that motion, the phonons' mean energy is 58 meV, and so the Huang–Rhys factor is 15. That makes the band 0.53 eV wide at half its height in the cold, and 0.59 eV at 300 K. The two states' parabolas cross 5.6 eV up, which is the classical barrier to capture without light. Any error in HSE06's gap passes into these energies. Stiff modes rule the phonons' mean energy, so the Huang–Rhys factor is a lower bound. The hole is taken from its band's edge, though by this method it first traps itself in this crystal, by 0.52 eV, which would lower the zero-phonon line by as much. In our tests in GaN, this method's emission peaks were 0.15 to 0.9 eV too low.", "F₂ and O₂ are taken as no richer than at 1000 K and 1 bar, and all else is at 0 K. With the Fermi level less than 4.08 eV above the valence-band top its energy is below zero, so it would form until it had pushed the Fermi level back.", "The charge 0 is stable by only 0.04 eV, which is within this method's error, so it may not be stable at all. Only the nearest neighbours are listed, so longer bonds may be left out. HSE06 often makes so wide a gap too narrow, by a few tenths of an eV or, in the widest, by over 2 eV, so levels may lie further from one edge or both than is given, and one just inside the true gap may be missed. The edges' error also passes into the formation energies of charged states, and of those with a shallow or localised carrier.", "The remaining notes are on the crystal's structure and ground state.", "The crystal lies 34 meV per atom above another structure of this formula, a measured one (COD 1513300) in space group Ia-3."]}, "run_times": {"this_property": ["Our DFT code, r²SCAN single point, 6 runs: from 8 s (15 atoms, 60 k-points) to 67 s (75 atoms, 1 k-point, spin-polarised) on 4 vCPUs, summing to 3.1 min.", "Our DFT code, HSE06 single point with band energies (15 atoms, 36 k-points, bands at 3 k-points): 51 s on 16 vCPUs (AMD EPYC).", "Our DFT code, r²SCAN single point with band energies, 2 runs (15 atoms, 108 k-points): 9 s (bands at 4 k-points) and 21 s (bands at 15 k-points) on 4 vCPUs.", "Our DFT code, r²SCAN DFPT Γ-point phonons, permittivity and Born charges with their ground state (15 atoms, 60 k-points, further k-points of its own for the field's response): 31 s on 16 vCPUs (Intel Xeon).", "pydefect, finite-size charge corrections, 18 runs: 2 to 4 s each on 4 vCPUs, summing to 43 s.", "Its runs, timed or not, include those on the perfect crystal, and any on an element, but not those behind its hull of competing phases."]}}